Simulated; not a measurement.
{"formula": "Y3SbTe2", "space_group": "Immm", "property": "plasma frequency and Fermi velocity", "method": {"name": "r²SCAN+rVV10", "program": "The DFT code and BoltzTraP2 26.3.1", "known_error": "In our tests on 28 metals, its plasma frequencies missed the measured ones by 13% in the median and were mostly too high, most of all in the magnets Fe and FeSn, at 1.7 and 2.6 times the measured."}, "notes": ["BoltzTraP2 interpolated the bands from 484 irreducible k-points. The sums over the Fermi surface are at 300 K, without spin–orbit coupling. The plasma frequency is Drude's, unscreened. All electrons are taken to have one mean free path λ, which isn't calculated. Correlations that make electrons heavier are left out."], "structure": {"cell": {"a": 4.353, "b": 6.149, "c": 13.082}, "sites": [["Y", "2a", 0, 0, 0], ["Y", "4i", 0, 0, 0.3407], ["Sb", "2d", 0.5, 0, 0.5], ["Te", "4j", 0.5, 0, 0.1691]], "relaxed_in": "r²SCAN+rVV10", "starting_structure": "a calculated one from the Alexandria database"}, "values": {"plasma_frequency_eV": 4.7, "rms_fermi_velocity_1e5_m_per_s": 7.22, "resistivity_times_mean_free_path_1e-16_ohm_m2": 16.8, "lowest_plasma_frequency_eV": 4.32, "highest_plasma_frequency_eV": 5.07, "resistivity_times_mean_free_path_along_best_axis_1e-16_ohm_m2": 15.2, "resistivity_times_mean_free_path_along_worst_axis_1e-16_ohm_m2": 18.7}, "ground_state": {"method": "r²SCAN+rVV10", "program": "dft", "energy_above_hull_meV_per_atom": 5, "magnetic_order": "none"}, "notes_on_the_results": {"notes": ["The plasma frequency is 5.07 eV along b, 4.68 along a and 4.32 along c, with a root mean square of 4.70. On their own k-mesh, these sums have 0.47 states per eV and atom at the Fermi level.", "The resistivity times λ is 15.2 × 10⁻¹⁶ Ω m² along b, 16.8 along a and 18.7 along c, with a harmonic mean of 16.8."]}, "run_times": {"this_property": ["r²SCAN+rVV10 single point with band energies (6 atoms, 243 k-points, bands at 77 k-points): 8 s on 4 vCPUs (AMD EPYC).", "r²SCAN+rVV10 single point with band energies, 4 runs (6 atoms, 243 k-points): from 9 s (bands at 192 k-points) to 11 s (bands at 320 k-points) on 16 vCPUs (AMD EPYC), summing to 42 s.", "BoltzTraP2, band interpolation and Boltzmann transport, 3 runs (6 atoms, 4 bands): from 5 s (77 irreducible k-points) to 8 s (484 irreducible k-points) on 4 vCPUs (AMD EPYC), summing to 20 s.", "Together these used 13 vCPU-minutes."]}}